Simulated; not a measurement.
{"material": "amorphous Hf₇₇Al₁₅Zr₈ oxynitride with 42% N", "nominal_atomic_percent": {"Al": 5.79, "Hf": 29.72, "N": 25.79, "O": 35.61, "Zr": 3.09}, "how_its_cells_were_made": "The learned potential PET-MAD-S 1.6 cooled 6 melts of about 100 atoms (starting temperature 4300 to 4500 K) at 94 to 99 K/ps, with its pressure corrected to DFT's, to 45% of their starting temperature, and then to 300 K in a few ps. VASP, in r²SCAN+rVV10 without spin, then relaxed each glass's atoms and volume at 0 K. Springs kept the hot anions from pairing. So fast a quench leaves more disorder than a real glass has, and the composition may really crystallise or unmix.", "cell": "Number 3 of 6. One cell's values scatter about the glass's.", "atoms_in_the_cell": {"Al": 6, "Hf": 30, "N": 26, "O": 36, "Zr": 3}, "structure": {"method": "A learned potential's quench, last relaxed in r²SCAN+rVV10 by our DFT code.", "cubic_cell_side_angstrom": 10.743, "positions_angstrom": {"Al": [[5.18, 0.27, 10.52], [5.89, 7.03, 5.89], [5.4, 10.02, 4.68], [5.26, 7.13, 3.21], [7.91, 8.77, 2.91], [6.78, 4.41, 9.06]], "Hf": [[8.69, 0.39, 4.81], [3.46, 2.49, 3.49], [3.43, 2.2, 8.61], [6.47, 4.29, 3.44], [10.1, 9.81, 8.08], [4.44, 7.7, 0.41], [2.06, 9.59, 9.99], [4.72, 3.89, 0.57], [8.04, 10.23, 10.5], [1.52, 7.36, 6.75], [7.09, 6.22, 1.05], [7.06, 10.41, 7.53], [0.88, 4.28, 8.35], [9.34, 7.92, 5.47], [6.32, 1.03, 2.71], [3.39, 4.54, 6.06], [9.29, 4.58, 10.71], [7.41, 7.48, 8.62], [9.35, 2.77, 2.83], [6.35, 2.72, 6.15], [9.16, 2.15, 7.86], [10.62, 10.24, 2.34], [1.77, 10.65, 6.19], [9.8, 5.83, 2.98], [1.76, 4.82, 0.65], [3.97, 6.11, 8.78], [10.47, 7.54, 10.52], [0.59, 2.83, 5.24], [1.92, 7.29, 3.49], [8.65, 5.03, 6.8]], "N": [[10.27, 4.11, 4.05], [3.88, 9.83, 0.47], [1.92, 3.16, 9.8], [7.06, 10.17, 3.83], [7.59, 2.13, 3.85], [6.24, 9.97, 9.37], [8.65, 0.42, 8.85], [4.58, 1.96, 10.25], [8.19, 4.53, 2.32], [6.07, 6.96, 10.1], [8.95, 8.55, 9.49], [3.42, 5.81, 0.09], [0.33, 5.57, 9.97], [2.32, 5.65, 7.69], [8.24, 5.61, 8.78], [2.89, 8.9, 6.26], [8.56, 9.46, 6.63], [0.97, 8.86, 0.84], [10.35, 1.27, 3.95], [4.43, 0.42, 3.45], [7.44, 3.31, 7.79], [2.87, 0.25, 8.07], [10.22, 3.66, 6.87], [5.42, 5.53, 1.96], [3.54, 8.11, 9.22], [9.21, 6.45, 0.97]], "O": [[8.87, 9.35, 1.5], [0.33, 9.08, 6.29], [10.26, 6.55, 6.73], [5.99, 8.33, 7.27], [7.81, 1.28, 6.41], [9.52, 9.43, 3.91], [3.71, 7.87, 2.49], [5.26, 8.28, 4.68], [7.69, 6.85, 6.33], [5.43, 0.08, 6.29], [6.44, 7.99, 2.05], [7.33, 4.29, 5.4], [2.59, 6.39, 5.13], [2.25, 1.3, 4.83], [9.68, 1.06, 1.22], [6.63, 0.49, 0.87], [4.61, 3.0, 7.13], [7.13, 4.23, 0.02], [2.29, 3.82, 4.46], [1.65, 0.75, 1.65], [10.67, 3.58, 1.21], [4.91, 5.9, 6.91], [0.56, 0.23, 9.62], [1.55, 9.34, 3.5], [0.13, 7.13, 4.29], [5.73, 5.96, 4.44], [10.69, 0.86, 6.86], [2.97, 3.46, 1.72], [0.85, 8.38, 8.74], [9.95, 2.94, 9.55], [2.09, 3.17, 6.97], [1.09, 6.0, 2.19], [4.83, 3.39, 4.69], [8.36, 7.19, 3.72], [5.37, 2.82, 2.28], [5.02, 4.42, 9.28]], "Zr": [[0.59, 1.83, 0.11], [3.04, 10.11, 2.31], [4.18, 9.37, 7.68]]}}, "density": {"method": "The volume that VASP's r²SCAN+rVV10 gave after the learned potential's quench.", "known_error": "It was 4% from the measured density (root mean square) in 45 oxide glasses and dense films.", "g_per_cm3": 9.01}, "thermal_conductivity": {"method": "Calculated by the harmonic theory of Allen and Feldman, in r²SCAN+rVV10 without spin, by our plane-wave PAW DFT code. That relaxed the cell's atoms again at its volume, to 0.003 eV/Å, and found its force constants by perturbation theory, at 500 eV and Γ. They were interpolated to 4×4×4 wavevectors, with the long-ranged forces of the Born charges. A mode's diffusivity sums its couplings to the others by the heat flux, and we gave that sum's delta function a Gaussian's standard deviation of 1.2 meV, which is four spacings of the lower half of the modes. The modes have Bose–Einstein statistics, and the structure is frozen at every temperature. Anharmonicity, the long free paths of sound waves, any electrons' heat and a film's interfaces are left out.", "known_error": "It usually reads low, and it failed its check on films. For about 55 bulk oxide glasses at room temperature, it gave a median 0.8 of the measured value, and 0.65 to 1.1 for eight in ten. About a quarter of those were measured as diffusivities, which we multiplied by our own heat capacities. For 19 oxide and nitride films the median was 0.8 too, but that range was 0.5 to 1.6, and it predicted the changes between one laboratory's films no better than assuming none. In–Zn and In–Ga–Zn oxides read 0.45 to 0.75, and no oxide of Hf or Zr could be checked. Other temperatures are nearly unchecked, and the cold values can be much lower still, as Si₃N₄'s was at 100 K.", "at_300_k_w_per_m_k": 0.832, "along_x_y_and_z_at_300_k_w_per_m_k": [0.798, 0.819, 0.879], "by_temperature_w_per_m_k": {"100 K": 0.403, "150 K": 0.554, "200 K": 0.675, "250 K": 0.766, "300 K": 0.832, "400 K": 0.917, "500 K": 0.964, "600 K": 0.993}}, "dielectric_response": {"method": "Perturbation theory in r²SCAN+rVV10 by our DFT code, on a shifted 2×2×2 mesh, with the ions' part from the harmonic modes at Γ. One soft mode can dominate that part in a cell.", "known_error": "These weren't themselves checked against measurements. In 356 oxide cells both constants were a median 2% above those of a method in VASP, whose static constant erred by about 25% against measured oxides. That one was 1.6 to 1.8 times too high for five of nine films with much La or Zr, and only 0.4 to 0.6 of the four highest measured constants, those of Nb₂O₅, SrTa₂O₆, LaLuO₃ and a bismuth borate.", "electronic_dielectric_constant": 5.59, "static_dielectric_constant": 28.8, "mean_born_charges_e": {"Al": 3.01, "Hf": 4.79, "N": -3.18, "O": -2.61, "Zr": 4.98}}, "run_times": ["r²SCAN+rVV10 relaxation, perturbation theory with a field and Allen–Feldman sums in our DFT code (101 atoms): 931 s on 16 vCPUs (AMD EPYC)."]}